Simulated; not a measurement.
{"formula": "Hf5Ge3B", "space_group": "P6_3/mcm", "property": "orbital make-up of the electronic states", "method": {"name": "r²SCAN, with Löwdin's projections of the states", "program": "our DFT code", "known_error": "In our tests on 61 crystals, our DFT code and VASP agreed within 0.05 eV on a centre and 1 point on a share nine times in ten, but another choice of orbitals often changes a share by 10 to 60% of itself, and typically moves a centre by 0.1 eV, or by 0.3 for an early metal's d and 0.7 for a metal's p."}, "notes": ["Our DFT code projects the states on free atoms' orbitals, made orthogonal by Löwdin's method, and our own script averages over energy, so counts and shares are approximate.", "A shell's centre is the mean energy of the middle 80% of its filled states, over all its element's atoms, and its marks are the means around their 10% and 90% points. Its count includes its share of the bonds, so a formally empty shell has one too.", "Energies are from the Fermi level, and states are counted down to −17 eV. A shell may have gaps between its marks, so its centre is a mean and needn't be a level. Weight in a distant band can pull a mark far out, and the centre too.", "Densities of states are of both spins, and are converged to about 5%, except beside narrow peaks and in dips. Those at the Fermi level are averaged over about 0.1 eV, so beside a steep edge they take in its tail.", "The rest of the states lies in shells that aren't named, such as most elements' outer s, or in no orbital, as between the atoms. Most metals' empty p shells aren't projected on, so their neighbours' counts and shares take in part of that weight.", "These states are calculated without spin–orbit coupling, which would split Hf 5d."], "structure": {"cell": {"a": 8.013, "c": 5.582}, "sites": [["Hf", "4d", "1/3", "2/3", 0], ["Hf", "6g", 0.2407, 0, 0.25], ["Ge", "6g", 0.6021, 0, 0.25], ["B", "2b", 0, 0, 0]], "relaxed_in": "r²SCAN", "starting_structure": "a calculated one from the Open Quantum Materials Database"}, "values": {"filled_shells": {"Hf 5d": {"electrons_per_atom": 3.1, "centre_eV": -2.39, "lower_mark_eV": -7.0, "upper_mark_eV": -0.4}, "Ge 4s": {"electrons_per_atom": 1.3, "centre_eV": -9.13, "lower_mark_eV": -10.5, "upper_mark_eV": -5.8}, "Ge 4p": {"electrons_per_atom": 3.0, "centre_eV": -3.08, "lower_mark_eV": -5.6, "upper_mark_eV": -1.3}, "B 2p": {"electrons_per_atom": 2.5, "centre_eV": -2.55, "lower_mark_eV": -5.6, "upper_mark_eV": -0.8}}, "states_at_the_fermi_level_per_eV_per_atom": 0.53, "mean_states_per_eV_per_atom_in_ranges_from_the_fermi_level": {"−1.5 to 0 eV": 0.57, "−0.3 to 0 eV": 0.51, "0 to 0.3 eV": 0.51, "0 to 1.5 eV": 0.36}, "shares_at_the_fermi_level_percent": {"Hf 5d": 81, "Ge 4p": 8, "B 2p": 6, "the rest": 5}, "states_at_the_fermi_level_per_eV_per_atom_of_its_element": {"Hf 5d": 0.76, "Ge 4s": 0.005, "Ge 4p": 0.13, "B 2p": 0.28}}, "ground_state": {"method": "r²SCAN", "program": "our DFT code", "energy_above_hull_meV_per_atom": 10, "magnetic_order": "none"}, "notes_on_the_results": {"notes": ["Within 1.5 eV of the Fermi level the density of states, per eV and atom and averaged over about 0.1 eV, is highest (0.83) at −1.25 eV. Within 1.5 eV of the Fermi level it is lowest (0.23) at +0.95 eV."]}, "run_times": {"this_property": ["Our DFT code, r²SCAN single point with density of states (18 atoms, 175 k-points, 1,200-point k-mesh for the density of states): 61 s on 16 vCPUs (Intel Xeon)."]}}